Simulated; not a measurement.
{"step": "Mo(CH2CHCH2)(Cp)* → Mo(Cp)* + CH2CHCH2*", "abbreviations": {"Cp": "cyclopentadienyl, C5H5"}, "face": "Mo(321)", "about": "Part of a network of reactions for the thermal atomic layer deposition of Mo on itself. The slab was cut from the crystal at rev-vdW-DF2's lattice (a = 3.149 Å), and is 8.2 Å thick, with its lowest 45% of atoms held. It has narrow (110) terraces, between close-packed steps. In rev-vdW-DF2's tests of this slab with Cl, CO and an adatom, a finer k-mesh than the energies' moved an energy of adsorption by up to 0.02 eV (0.9%), a wider cell (where the site was the same) by 0.010 eV (0.5%), and more held layers by 0.007 eV (0.4%), where the percentages are of those energies' mean size.", "method": "Plane-wave PAW DFT in our DFT code. rev-vdW-DF2 made the structures and vibrations, from starts that learned potentials proposed, and r²SCAN+rVV10, optB88-vdW and RPBE are single points on those structures. optB88-vdW is close kin to rev-vdW-DF2, so their agreement shows little, and RPBE has no dispersion, so it binds large fragments too weakly. A star marks what is adsorbed. Each fragment is alone in its cell on a clean face, where a film that grows is crowded and rough. Energies are electronic, with no zero-point energy unless they say so. The slab is Mo66, with its lowest 30 atoms held, in a cell of 1.11 nm² by 25 Å, with a dipole correction. Its k-mesh is 2×2 shifted for structures and 3×3 for energies, which are extrapolated from a Gaussian smearing of 0.2 eV. Each energy had a search for lower electronic states. rev-vdW-DF2's also tested for a magnet, and the other methods have spin only where it found one. Wavenumbers are with the slab held still, so by the reduced mass the stretch of a bond to one of its atoms is too low, by up to about half where that atom is much the lighter. Reactants and products are each at their lowest found, and apart, from runs that aren't among those timed here. Atoms count as bonded within 1.22 times the sum of their covalent radii plus 0.1 Å, and hollows of different stacking aren't told apart.", "search": "The learned potential PET-MAD began 32 scans, and refined the lowest, which it also tried at 24 other places. Another learned potential climbed from 32 copies of the lowest tops. DFT tried 3 of the lowest paths, and a lower one may exist. Moves between sites and conformers are taken to be faster than the step. One calculator jumped between all these structures, which is the likely cause of any warning on its trajectory's energy.", "known_errors": ["Against 15 barriers of small molecules on Ru, Rh, Ir and NiAl, derived from measurements (three are those of functionals that match molecular beams, one of them RPBE), the mean absolute error was 0.41 eV (46% of the mean size) in rev-vdW-DF2, 0.50 (55%) in r²SCAN+rVV10, 0.35 (39%) in optB88-vdW and 0.16 (18%) in RPBE. On average rev-vdW-DF2 put the 7 from the gas 0.56 eV (77%) too low, the 5 splittings on the surface 0.29 eV (31%) too low and the 3 recombinations 0.28 eV (22%) too high. In rev-vdW-DF2, 29 differences between them of over 0.2 eV (0.87 on average) were 58% off, and 86% had the right sign. So rev-vdW-DF2 missed our pass mark (0.2 eV and 25%, with differences under 50% off and 85% right in sign). RPBE met it. Trends between faces are barely tested. No measured case had a halogen, a precursor or a large ligand, or was on Mo or a silicide.", "In all 26 whole reactions that were checked against tabulated enthalpies (of metal halides, carbonyls and RuO₄), all four methods put the way from the gaseous precursor to the film too far uphill, by a mean 1.6 to 1.9 eV a molecule (47% to 57% of the mean size). Their spread doesn't show this error, and how it's shared among the steps is unknown.", "A random 162 steps were searched again on PET-MAD alone, about three times as hard and from another seed. In rev-vdW-DF2 its top was over 0.1 eV lower (about 14% of a typical barrier) in 24, and that much higher in 11. Only 10 of the lower ones were converged saddles that lead to the products, and those were at most 0.5 eV lower.", "As a test of the program alone, VASP made r²SCAN+rVV10 single points on the same structures for 1099 steps of smaller fragments without spin. Its barriers differed from our DFT code's by a mean 0.004 eV (0.6% of their mean size), and by at most 0.03."], "outcome": "The top is a saddle that was converged on DFT's forces, with a negative curvature along its mode. DFT relaxations from its two sides gave the structures before and after it. Those could stop at 0.05 eV/Å, so either may be a shelf and no true minimum.", "top_above_the_reactants_eV": {"rev-vdW-DF2": 1.15, "r²SCAN+rVV10": 1.22, "optB88-vdW": 1.06, "RPBE": 0.95, "range": "0.27 eV, 25% of their mean size (0.16 eV without RPBE)"}, "reaction_energy_eV": {"rev-vdW-DF2": -0.09, "r²SCAN+rVV10": -0.12, "optB88-vdW": -0.1, "RPBE": -0.25, "range": "0.16 eV, 114% of their mean size (0.03 eV without RPBE)", "signs": "agree"}, "rates": {"about": "By transition-state theory, at kT/h over the highest in free energy of the top and the two sides, with no tunnelling, diffusion or count of equivalent paths. Where two fragments meet, a constant is per site, and is to be multiplied by both coverages. The adsorbate's atoms vibrate harmonically on a rigid slab, with imaginary modes and those under 50 cm⁻¹ raised to that, which understates the entropy of what is loosely bound.", "°C": [200, 300, 400], "forward": {"rev-vdW-DF2_zero_point_change_to_the_top_eV": -0.04, "rev-vdW-DF2_prefactor_over_the_top_at_300_°C_per_s": "5.9e+13", "log10_rate_constant_per_s": {"rev-vdW-DF2": [1.8, 4.0, 5.5], "r²SCAN+rVV10": [1.2, 3.4, 5.0], "optB88-vdW": [2.8, 4.8, 6.2], "RPBE": [4.0, 5.7, 7.0], "range": [2.8, 2.3, 2.0], "range_without_RPBE": [1.6, 1.4, 1.2]}}, "backward": {"rev-vdW-DF2_zero_point_change_to_the_top_eV": -0.03, "rev-vdW-DF2_prefactor_over_the_top_at_300_°C_per_s": "1.7e+13", "log10_rate_constant_per_s": {"rev-vdW-DF2": [0.2, 2.6, 4.2], "r²SCAN+rVV10": [-0.7, 1.8, 3.5], "optB88-vdW": [1.1, 3.3, 4.8], "RPBE": [0.7, 3.0, 4.5], "range": [1.8, 1.5, 1.3], "range_without_RPBE": [1.8, 1.5, 1.3]}}}, "in_rev-vdW-DF2": {"apart": {"Mo(CH2CHCH2)(Cp)*": "Mo to 6 Mo; C to 1 Mo (×3); C to 2 Mo; H to 1 Mo (×3); C to 3 Mo (×2)", "Mo(Cp)*": "Mo to 6 Mo; C to 1 Mo (×2); C to 3 Mo (×2); H to 1 Mo (×2)", "CH2CHCH2*": "C to 2 Mo (×2); C to 1 Mo"}, "along_the_path": {"before": {"eV_against_the_top_on_the_structures_mesh": -1.15, "parting_Mo1–C5_Å": 2.46, "bonded": "Mo to 6 Mo; C to 1 Mo (×3); C to 2 Mo; H to 1 Mo (×3); C to 3 Mo (×2)"}, "top": {"eV_against_the_top_on_the_structures_mesh": 0.0, "parting_Mo1–C5_Å": 3.23, "bonded": "Mo to 6 Mo; C to 2 Mo; C to 3 Mo (×2); H to 1 Mo (×2); C to 1 Mo (×2)"}, "after": {"eV_against_the_top_on_the_structures_mesh": -1.18, "parting_Mo1–C5_Å": 4.36, "bonded": "Mo to 6 Mo; C to 2 Mo (×2); C to 1 Mo (×3); C to 3 Mo (×2); H to 1 Mo (×2)"}}, "at_the_top": {"bonds_to_the_slab_Å": {"Mo1–Mo(s)": [2.48, 2.65, 2.69, 2.86, 2.94, 3.04], "C7–Mo(s)": [2.34, 2.35], "C10–Mo(s)": [2.37, 2.4, 2.48], "H11–Mo(s)": [2.1], "C12–Mo(s)": [2.32], "C16–Mo(s)": [2.25], "C18–Mo(s)": [2.35, 2.41, 2.46], "H19–Mo(s)": [2.12]}, "own_bonds_Å": {"C2–C5": 1.35, "C5–C7": 1.47, "C10–H11": 1.14, "Mo1–C12": 2.48, "C10–C12": 1.51, "Mo1–C14": 2.18, "C12–C14": 1.46, "Mo1–C16": 2.6, "C14–C16": 1.46, "C10–C18": 1.54, "C16–C18": 1.51}, "bader_charge_e": -1.55, "bader_charges_e": {"Mo1": 0.36, "C2": -0.06, "C5": -0.05, "C7": -0.41, "C10": -0.39, "C12": -0.26, "C14": -0.21, "C16": -0.26, "C18": -0.39}, "work_function_eV": {"clean": 4.45, "with_it": 3.88}, "d_band_centre_of_the_bonded_atoms_when_clean_eV": -0.19, "largest_move_of_a_slab_atom_Å": 0.16, "wavenumbers_cm-1": "71i 61 87 120 122 163 169 181 212 215 246 269 278 325 363 364 492 516 533 618 645 683 695 765 815 832 838 843 906 915 934 969 979 987 998 1013 1046 1084 1135 1136 1212 1253 1261 1272 1321 1394 1584 2488 2528 2765 2866 2883 2971 3001 3032 3053 3127", "structure_Å": "Mo1 0.00 0.00 0.77; C2 2.41 -2.68 2.87; H3 3.07 -1.88 3.19; H4 2.84 -3.68 2.78; C5 1.12 -2.44 2.57; H6 0.74 -1.41 2.72; C7 0.15 -3.40 2.01; H8 -0.89 -3.27 2.38; H9 0.41 -4.46 2.27; C10 -1.86 2.71 0.80; H11 -2.24 3.72 1.19; C12 -0.65 2.25 1.58; H13 0.02 3.01 2.01; C14 -0.97 1.09 2.39; H15 -0.61 0.96 3.42; C16 -2.25 0.59 1.92; H17 -2.87 -0.03 2.58; C18 -2.93 1.62 1.04; H19 -3.83 2.09 1.55; Mo(s) 1.18 -1.73 -1.43; Mo(s) -0.87 0.14 -1.55; Mo(s) 0.08 2.51 -0.60; Mo(s) 2.10 0.68 -0.70; Mo(s) -0.81 -2.48 0.09; Mo(s) -2.79 -0.58 0.07; Mo(s) 1.10 -4.37 0.09; Mo(s) -2.84 2.04 -1.38; Mo(s) -1.86 4.54 -0.70; Mo(s) -5.01 1.25 0.00"}}, "run_times": ["a search for a fragment's poses with the learned potential PET-MAD (85 atoms): 780 s on 16 vCPUs (AMD EPYC).", "a search for a step's saddles with the learned potential PET-MAD (85 atoms): 2,079 s on 16 vCPUs (AMD EPYC).", "rev-vdW-DF2 search for a saddle and its ends in our DFT code, with the learned potential PET-MAD choosing the steps, 2 runs (85 atoms): 1,084 to 1,582 s each on 16 vCPUs (Intel Xeon).", "rev-vdW-DF2 relaxation of a slab in our DFT code (66 atoms): 29 s on 16 vCPUs (AMD EPYC).", "rev-vdW-DF2 single point on a slab in our DFT code, with a search for lower electronic states, 3 runs (66 to 85 atoms): 16 to 334 s each on 16 vCPUs (AMD EPYC).", "r²SCAN+rVV10 single point on a slab in our DFT code, with a search for lower electronic states, 2 runs (66 to 85 atoms): 117 to 197 s each on 16 vCPUs (AMD EPYC).", "optB88-vdW single point on a slab in our DFT code, with a search for lower electronic states, 2 runs (66 to 85 atoms): 36 to 122 s each on 16 vCPUs (AMD EPYC).", "RPBE single point on a slab in our DFT code, with a search for lower electronic states, 2 runs (66 to 85 atoms): 34 to 73 s each on 16 vCPUs (AMD EPYC).", "searches for saddles and their ends with a learned potential, and not DFT (85 atoms): 27 s on one shared H100.", "rev-vdW-DF2 force constants of an adsorbate by finite differences in our DFT code, 4 runs (85 atoms): 382 to 590 s each on 16 vCPUs (AMD EPYC)."]}